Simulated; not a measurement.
{"formula": "Mg5Au2Bi2", "space_group": "Cmce", "property": "relaxed structure and formation energy", "method": {"name": "r²SCAN", "program": "dft", "known_error": "On compounds other than oxides and halides in our tests, it missed measured formation enthalpies by 0.06 eV per atom and volumes by 1.6% on average. Its competing phases and elements may have used any of our builds. Put on one zero, their energies agreed within 0.13 meV per atom in nine of ten, but about one magnetic run in fifty ended in another state."}, "notes": ["A learned potential took the relaxation's first steps, and DFT finished it. No distortion of lower symmetry was looked for, except any that an order of spins or orbitals brings, so the crystal may be unstable against one.", "The values with spin–orbit coupling rest on a further run, with no atom moved. All the others leave it out.", "The hull is built from a list of measured and predicted phases of these elements, in the same method. Most of those were relaxed by a learned potential and then loosely by DFT, which in a few left the potential's cell as it was.", "In our tests the cohesive energies of 22 transition metals missed by 0.4 eV per atom on average, and a compound carries its elements' errors in proportion.", "Without spin–orbit coupling, which lowers free atoms of Tl, Pb, Bi and Po, the cohesive energy is too high.", "The states at the Fermi level are averaged over about 0.1 eV.", "A label such as Mg1 counts that element's sites, in the structure's order.", "The formation energy is relative to hcp Mg, fcc Au and rhombohedral Bi.", "Our list of phases has no other structure of this formula, so none was compared."], "values": {"formation_energy_eV_per_atom": -0.384, "energy_above_hull_meV_per_atom": 68, "cohesive_energy_eV_per_atom": 2.6, "band_gap_eV": 0.0, "states_at_fermi_level_per_eV_per_atom": 0.32, "unenhanced_sommerfeld_coefficient_mJ_per_K2_per_mol_of_atoms": 0.76, "density_g_per_cm3": 7.53, "volume_Å3_per_atom": 22.89, "magnetic_order": "none", "formation_energy_with_spin_orbit_eV_per_atom": -0.389, "band_gap_with_spin_orbit_eV": 0.0, "states_at_fermi_level_with_spin_orbit_per_eV_per_atom": 0.33, "dimensions_of_bonding": 3, "is_polar": false, "nearest_neighbours_Å": {"Mg–Au": 2.76, "Mg–Bi": 3.06}, "neighbours": {"Mg1": "4 Au (2 at 2.85 and 2 at 2.87 Å), 2 Bi at 3.07 Å and 8 Mg (4 at 3.29 and 4 at 3.30 Å)", "Mg2": "3 Au (1 at 2.76, 1 at 2.83 and 1 at 2.84 Å), 3 Bi (1 at 3.06, 1 at 3.07 and 1 at 3.18 Å) and 3 Mg (1 at 3.29, 1 at 3.30 and 1 at 3.35 Å)", "Au": "8 Mg at 2.76 to 2.87 Å and 1 Au at 2.89 Å", "Bi": "7 Mg (2 at 3.06, 3 at 3.07 and 2 at 3.18 Å)"}, "shortest_distances_of_other_pairs_Å": {"Bi–Bi": 3.94}, "lowest_mixture_of_other_formulas": [{"formula": "Mg3Bi2", "space_group": "Ia-3", "share_of_atoms": 0.556, "formation_energy_eV_per_atom": -0.324, "structure_is_from": "the Materials Project"}, {"formula": "MgAu", "space_group": "Pm-3m", "share_of_atoms": 0.444, "formation_energy_eV_per_atom": -0.61, "structure_is_from": "the Materials Project"}], "energy_above_that_mixture_meV_per_atom": 68}, "structure": {"cell": {"a": 15.095, "b": 7.364, "c": 7.412}, "sites": [["Mg", "4a", 0, 0, 0], ["Mg", "16g", 0.1176, 0.1605, 0.3402], ["Au", "8f", 0, 0.1382, 0.6381], ["Bi", "8d", 0.2036, 0, 0]], "relaxed_in": "r²SCAN", "before_relaxation": {"source": "a calculated one from the Alexandria database", "space_group": "Cmce", "cell": {"a": 15.541, "b": 7.351, "c": 7.39}, "sites": [["Mg", "4a", 0, 0, 0], ["Mg", "16g", 0.1172, 0.1607, 0.3398], ["Au", "8f", 0, 0.1398, 0.6397], ["Bi", "8d", 0.208, 0, 0]]}}, "notes_on_the_results": {"notes": ["The relaxed crystal is itself among the listed phases, one from Alexandria.", "No lower state came from starting with parallel or opposed spins."]}, "run_times": {"relaxation_and_ground_state": ["The learned potential PET-MAD, first guess at the structure, which DFT may not use (18 atoms): 8 s on 4 vCPUs (AMD EPYC).", "r²SCAN single point, 3 runs (18 atoms): from 23 s (96 k-points, light settings) to 31 s (3×3×3 k-mesh, spin-polarised) on 4 vCPUs (Intel Xeon), summing to 81 s.", "r²SCAN single point, 8 runs: from 13 s (18 atoms, 90 k-points, spin-polarised, light settings) to 34 s (36 atoms, 48 k-points, spin-polarised, light settings) on 16 vCPUs (Intel Xeon), summing to 2.9 min.", "r²SCAN relaxation, 2 runs (18 atoms): 12 s (90 k-points, 5 steps) and 24 s (300 k-points, 3 steps) on 16 vCPUs (Intel Xeon).", "r²SCAN single point with band energies (18 atoms, 144 k-points, bands at 127 k-points): 25 s on 16 vCPUs (AMD EPYC).", "r²SCAN single point with density of states (18 atoms, 48 k-points, 384-point k-mesh for the density of states): 16 s on 16 vCPUs (Intel Xeon).", "r²SCAN+SOC single point with density of states (18 atoms, 48 k-points, 384-point k-mesh for the density of states): 55 s on 16 vCPUs (Intel Xeon).", "Together these used 87 vCPU-minutes."]}}